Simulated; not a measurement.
{"formula": "CsErVBr6", "space_group": "P312", "property": "relaxed structure and formation energy", "method": {"name": "r²SCAN+U+rVV10 (U = 1 eV on V)", "program": "our DFT code", "known_error": "On oxides and halides with a U in our tests, it missed measured formation enthalpies by 0.03 eV per atom and volumes by 2% on average. Its competing phases and elements may have used any of our builds. Put on one zero, their energies agreed within 0.13 meV per atom in nine of ten, but about one magnetic run in fifty ended in another state."}, "notes": ["A learned potential took the relaxation's first steps, and DFT finished it. No distortion of lower symmetry was looked for, except any that an order of spins or orbitals brings, so the crystal may be unstable against one.", "The hull is built from a list of measured and predicted phases of these elements, in the same method. Most of those were relaxed by a learned potential and then loosely by DFT, which in a few left the potential's cell as it was.", "The energies of the metals with a U, and of O₂, F₂ and Cl₂, each have a shift that is fitted to measured formation enthalpies.", "Our list of phases has no other structure of this formula, so none was compared.", "Er is calculated as trivalent, with its 4f electrons held in the core, so their moment and levels are left out. Its PAW file is pslibrary's, regenerated with an added f projector that was set by agreement with VASP.", "Holding 4f in the core leaves false steps in formation energy from one lanthanide to the next. The energy above the hull mostly cancels these steps. A frozen 4f shell overstates the lanthanides' contraction. In our r²SCAN tests against measured cells, insulators' volumes were typically 2% too large with Pr or Nd and 1 to 2% too small with Dy to Tm, against 0.5% too large with Y, La or Lu.", "In our tests on five chlorides and bromides, the gap in r²SCAN with a U was up to 1.5 eV too narrow.", "r²SCAN+U+rVV10 can choose the wrong magnetic order, or give one to a crystal that really has none."], "caution": "Some of these results are doubtful; see the notes after them.", "structure": {"cell": {"a": 6.909, "c": 8.206}, "sites": [["Cs", "1a", 0, 0, 0], ["Er", "1d", "1/3", "2/3", 0.5], ["V", "1f", "2/3", "1/3", 0.5], ["Br", "6l", 0.3666, 0.0115, 0.3099]], "relaxed_in": "r²SCAN+U+rVV10 (U = 1 eV on V)", "before_relaxation": {"source": "a calculated one from the Alexandria database", "space_group": "P312", "cell": {"a": 7.029, "c": 8.336}, "sites": [["Cs", "1a", 0, 0, 0], ["Er", "1d", "1/3", "2/3", 0.5], ["V", "1f", "2/3", "1/3", 0.5], ["Br", "6l", 0.3748, 0.0143, 0.3125]]}}, "values": {"formation_energy_eV_per_atom": -1.798, "energy_above_hull_meV_per_atom": 46, "band_gap_eV": 3.19, "gap_is_direct": false, "least_direct_gap_eV": 3.24, "density_g_per_cm3": 4.07, "volume_Å3_per_atom": 37.69, "magnetic_order_without_4f_moments": "ferromagnetic", "kind_of_order_is_decided_in_this_method": false, "net_moment_without_4f_moments_μB_per_formula_unit": 3.0, "dimensions_of_bonding": 3, "is_polar": false, "nearest_neighbours_Å": {"V–Br": 2.66, "Er–Br": 2.76, "Cs–Br": 3.56}, "neighbours": {"Cs": "6 Br at 3.56 Å", "Er": "6 Br at 2.76 Å [ErBr₆ octahedron, angles 83 to 95°]", "V": "6 Br at 2.66 Å [VBr₆ octahedron, angles 87 to 95°]", "Br": "1 V at 2.66 Å, 1 Er at 2.76 Å and 1 Cs at 3.56 Å"}, "shortest_distances_of_other_pairs_Å": {"Er–V": 3.99}, "lowest_mixture_of_other_formulas": [{"formula": "Cs3Er2Br9", "space_group": "R-3c", "share_of_atoms": 0.389, "formation_energy_eV_per_atom": -2.173, "structure_is_from": "the Materials Project"}, {"formula": "VBr2", "space_group": "P-3m1", "share_of_atoms": 0.333, "formation_energy_eV_per_atom": -1.209, "structure_is_from": "the Materials Project"}, {"formula": "CsEr2Br7", "space_group": "Pnma", "share_of_atoms": 0.278, "formation_energy_eV_per_atom": -2.145, "structure_is_by_analogy": true}], "energy_above_that_mixture_meV_per_atom": 46}, "notes_on_the_results": {"notes": ["Through its 6 Br, Er shares edges with 3 V. Through its 6 Br, V shares edges with 3 Er. That count leaves out Cs.", "The formation energy is relative to bcc Cs, hcp Er (taken without spin, though weak 5d moments would lower that metal by about 20 meV per atom in r²SCAN with 4f frozen), V's fitted energy and solid Br₂.", "The magnetic order is undecided, since the lowest states are too close to rank with confidence.", "Occupations of the d shells' natural orbitals, out of 1 for each spin, with U = 1 eV on V: V, majority 0.99 × 3, 0.16 × 2 and minority 0.13 × 2, 0.03 × 3.", "The band gap is indirect, from M to a point near k = (0.33, 0.33, 0.33). Both edges of the gap belong to the majority spin. The least direct gap within one spin lies at a point near k = (0.26, 0.23, 0.38). Here k is in the reciprocal axes of the conventional cell."]}, "run_times": {"relaxation_and_ground_state": ["The learned potential PET-OMat, first guess at the structure, which DFT may not use (9 atoms): 8 s on 4 vCPUs (AMD EPYC).", "Our DFT code, r²SCAN+U+rVV10 single point, 6 runs (spin-polarised): from 6 s (9 atoms, 3×3×3 k-mesh, light settings) to 13 s (18 atoms, 12 k-points, light settings) on 4 vCPUs (AMD EPYC), summing to 56 s.", "Our DFT code, r²SCAN+U+rVV10 relaxation, 3 runs (spin-polarised): from 9 s (9 atoms, 150 k-points, 2 steps) to 24 s (18 atoms, 75 k-points, 2 steps) on 16 vCPUs, summing to 49 s.", "Our DFT code, r²SCAN+U+rVV10 single point (9 atoms, 3×3×3 k-mesh, light settings): 11 s on 4 vCPUs (AMD EPYC).", "Our DFT code, r²SCAN+U+rVV10 single point with band energies, 3 runs (9 atoms, 150 k-points, spin-polarised): from 17 s (bands at 21 k-points) to 32 s (bands at 40 k-points) on 16 vCPUs (Intel Xeon), summing to 74 s.", "Together these used 38 vCPU-minutes."]}}